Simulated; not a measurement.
{"formula": "Hf3FeRu2", "space_group": "P4/mmm", "property": "magnetic ground state among collinear orders", "method": {"name": "r²SCAN", "program": "dft", "known_error": "On metals of V to Ni other than oxides and halides in our tests, it told rightly whether a magnet has a net moment or is an antiferromagnet in 82 of 96, made strong magnets' net moments 14% too large on average, and gave moments to 13 of 22 that have no magnetic order. Its competing phases and elements may have used any of our builds. Put on one zero, their energies agreed within 0.13 meV per atom in nine of ten, but about one magnetic run in fifty ended in another state."}, "notes": ["The moments are spins alone, and a site's is that within a sphere whose radius is about 0.4 of its atom's shortest bond.", "A label such as Hf2 counts that element's sites, in the structure's order.", "The values with spin–orbit coupling rest on a further run, with no atom moved and the spins started along c. All the others leave it out.", "r²SCAN puts the magnetic metals Cr, Fe and Co too low in energy beside many of their compounds, so one that has been made can seem unstable, most of all where that element is among its competing phases.", "Plain r²SCAN's moments in the antiferromagnetic metals that we tested were about right where the measured ones are large, but 1 to 2 μB too high where those are about 2 μB or less. Plain r²SCAN also gives moments, small or large, to many metals that have no magnetic order."], "caution": "Some of these results are doubtful; see the notes after them.", "structure": {"cell": {"a": 3.208, "c": 9.575}, "sites": [["Hf", "1a", 0, 0, 0], ["Hf", "2g", 0, 0, 0.3393], ["Fe", "1d", 0.5, 0.5, 0.5], ["Ru", "2h", 0.5, 0.5, 0.1685]], "relaxed_in": "r²SCAN", "starting_structure": "a calculated one from the Alexandria database"}, "values": {"magnetic_order": "antiferromagnetic", "kind_of_order_is_decided_in_this_method": true, "net_moment_μB_per_formula_unit": 0.0, "site_moments_μB": {"Hf2": [0.16, -0.16], "Fe": [1.15, -1.15], "Ru": [0.03, -0.03]}, "with_spin_orbit": {"sizes_of_spin_moments_μB": {"Hf": {"from": 0.0, "to": 0.16}, "Fe": 1.19}}, "without_it_on_the_same_k_points": {"sizes_of_spin_moments_μB": {"Hf": {"from": 0.0, "to": 0.17}, "Fe": 1.19}}, "list_of_orders": [{"order": "the ground state's order (spins opposed in none of the Fe–Fe pairs at 3.21 Å and all at 9.58 Å)", "energy_meV_per_magnetic_atom": -8.8}, {"order": "parallel spins", "energy_meV_per_magnetic_atom": 0}, {"order": "spins opposed in half of the Fe–Fe pairs at 3.21 Å and all at 9.58 Å (0.9 μB on Fe)", "energy_meV_per_magnetic_atom": 18.4}, {"order": "spins opposed in half of the Fe–Fe pairs at 3.21 Å and none at 9.58 Å (0.9 μB on Fe)", "energy_meV_per_magnetic_atom": 24}, {"order": "spins opposed in all of the Fe–Fe pairs at 3.21 Å and all at 9.58 Å (0.4 μB on Fe)", "energy_meV_per_magnetic_atom": 85}]}, "ground_state": {"method": "r²SCAN", "program": "dft", "energy_above_hull_meV_per_atom": 21}, "notes_on_the_results": {"notes": ["By their coarse meshes of k-points, the list's energies can be several meV off.", "Spins are parallel out to 9.07 Å, and opposed in all of the Fe–Fe pairs at 9.57 Å and in none at 9.62 Å. The spins form alternating (001) layers, 9.6 Å apart.", "This is the lowest state found from 12 collinear starts. The list's distances and energies, per Fe, are from rougher runs with fewer k-points, on the structure relaxed from parallel spins. With the two compared states relaxed and with the full k-points, this state lies 10.1 meV per Fe below parallel spins. The list leaves out the state without moments, which lies at +62."]}}